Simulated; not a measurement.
{"material": "amorphous SiO₂/largely crystalline HfO₂ with an oxide layer of 75% Ti and 25% Be", "family": "dipole layers between amorphous silica and largely crystalline hafnia", "design": {"dopant": "Ti", "codopant": "Be", "share": 25}, "added_cations_1e14_per_cm2": {"Be": 1.81, "Ti": 5.44}, "method": "Learned potentials made this structure. NEP89 quenched the two films, and PET-MAD relaxed them, and then, with every mass set to 25 u, melted the middle of the stack at 5000 K, held it at 3200 K for 4.5 ps, cooled it to 1400 K in 9 ps and then to 100 K, and relaxed it. r²SCAN at 500 eV (PAW, Γ point, dipole correction) then relaxed it for up to 12 steps, towards 0.12 eV/Å. Atoms tagged 0 stayed where the potentials put them, and those tagged 2 moved as one body. The undoped stacks' and crystalline oxides' values were calculated beforehand in the DFT code, with the same PAW files. A threshold shift is the vacuum step of a blank, which is the same stack with a layer of HfO₂, less this stack's.", "check_against_measurements": "This method missed its check: for six elements, differences between mean shifts were 0.32 V off, where 0.25 was allowed and predicting no change gives 0.44. That supports a large change's direction, and not its size. The other quantities are unchecked. No measured shift was compared for Be. Measured with Ti alone, in other stacks: about +0.25 V for 1 nm of its oxide (Maeng et al., Applied Physics Letters 96, 082905, 2010).", "limits": "There is no silicon channel, gate metal or fixed charge, and the layer was put at the interface by hand. The potentials have no explicit long-range electrostatics. PET-MAD's energies favour large dipoles more than r²SCAN's do, so it probably exaggerates differences between layers. The slab's free faces can set its gap. The melt's height is fixed by an assumed volume for each oxide, which the added thickness mostly repeats.", "note": "This is one small glass. Its step scatters from glass to glass by 0.6 to 1.2 V, depending on the layer, so only the mean of many is a prediction. A state's shares are as the DFT code divides it among the atoms, and another division would give other shares.", "zero_of_the_shifts": "The blank only adds HfO₂ to HfO₂, which should shift nothing, yet its vacuum step lies 0.26 ± 0.05 V from that of the stack with no layer, for an unknown cause. So the zero of these shifts is unsure by about that much, and those from the blank were mostly more negative than the measured ones. This layer's mean shift is negative from the blank and positive from the stack with no layer, so the calculation doesn't show which way it moves a threshold.", "threshold_shift_of_all_cells_V": {"mean": -0.066, "standard_error": 0.066, "cells": 126, "mean_from_the_stack_with_no_layer": 0.199}, "r2SCAN": {"vacuum_step_hafnia_less_silica_eV": -2.116, "slab_gap_eV": 3.789, "highest_filled_state_shares": {"O": 0.94, "Si": 0.0, "Hf": 0.04, "Be": 0.01, "Ti": 0.01}, "lowest_empty_state_shares": {"O": 0.22, "Si": 0.01, "Hf": 0.03, "Be": 0.0, "Ti": 0.74}, "threshold_shift_V": 0.523, "largest_force_left_eV_per_angstrom": 0.116, "dopants": {"Be": {"effective_coordination_number": 2.96, "oxygen_bond_angstrom": 1.548, "share_of_its_oxygens_on_Si": 0.0, "share_of_its_oxygens_on_Hf": 0.83}, "Ti": {"effective_coordination_number": 4.09, "oxygen_bond_angstrom": 1.836, "share_of_its_oxygens_on_Si": 0.22, "share_of_its_oxygens_on_Hf": 0.65}}, "Si_O_Si_bridges": 45, "oxygens_on_one_Si": 6, "O_O_bonds": 0}, "structure_from_the_learned_potentials": {"cell_angstrom": [10.5, 10.5, 29.0], "elements": "O O O Si O Si O Si O O O Si Si O Si O Si O O Si O O O Si Si O O O Si Si O Si O Si O Si O Si O Si O O Si O Si O O O O Si O O O O O O O O O O Si O Si O Si O O O O O Si O O O O O Hf O Hf Hf Hf Hf O O O O Hf O O Hf O O Hf O O Hf O O Hf O O O Hf O O O O Hf O Hf Hf O O O Hf O Hf O Hf O Hf O O Hf O O O O O O O O O O Hf Hf O Hf O Hf O O Hf O Be O O O Ti O Ti O O Be O O Ti O O O Ti Ti Ti O O O", "tags": "0001011001011100000101101101110001101010100110110100101011000011010100011111211122112121222222122211211121212212221112121112222121121121221221121111111111111111111111", "positions_angstrom": [[5.747, 2.725, 7.84], [1.735, 3.892, 5.871], [0.318, 4.396, 8.018], [6.38, 2.97, 9.299], [6.294, 5.914, 7.7], [5.032, 3.9, 11.89], [1.943, 3.772, 9.993], [0.259, 4.372, 6.391], [9.318, 0.576, 5.61], [5.598, 2.721, 12.842], [5.131, 6.697, 5.604], [0.631, 8.686, 12.234], [0.788, 4.811, 9.509], [0.854, 2.971, 12.23], [8.843, 1.992, 6.27], [10.344, 5.91, 5.987], [7.461, 5.685, 8.802], [9.013, 8.357, 6.25], [1.593, 8.544, 7.974], [6.266, 9.462, 11.234], [6.5, 4.325, 5.649], [5.868, 9.08, 9.687], [10.28, 9.901, 12.883], [5.953, 2.95, 6.251], [1.655, 7.951, 9.511], [6.254, 8.046, 12.011], [3.918, 0.04, 8.836], [10.063, 4.574, 10.58], [9.485, 6.272, 13.488], [4.351, 8.986, 9.123], [9.634, 3.344, 5.78], [9.035, 6.769, 6.452], [1.346, 0.962, 8.642], [2.252, 3.037, 11.415], [6.575, 1.511, 15.231], [6.416, 5.857, 6.071], [0.626, 8.61, 10.588], [2.049, 9.017, 6.491], [7.122, 1.671, 9.872], [10.226, 0.905, 8.673], [7.219, 6.422, 10.211], [4.352, 7.884, 7.943], [3.193, 3.701, 6.599], [1.367, 6.345, 9.49], [6.802, 6.539, 11.783], [0.735, 9.336, 5.634], [3.151, 8.39, 10.083], [5.724, 5.365, 12.129], [9.304, 1.963, 7.839], [8.286, 1.251, 10.919], [8.743, 6.346, 8.024], [9.842, 10.011, 7.946], [0.135, 7.239, 12.811], [4.4, 3.028, 5.686], [8.067, 6.508, 12.761], [3.531, 5.275, 7.08], [5.252, 3.49, 10.323], [3.415, 3.937, 12.11], [7.236, 1.981, 5.935], [2.794, 10.474, 6.599], [9.833, 9.723, 6.346], [7.792, 6.409, 5.496], [9.917, 3.674, 11.964], [3.698, 9.148, 17.685], [3.943, 6.858, 6.707], [9.694, 0.902, 10.186], [7.516, 4.09, 9.119], [7.938, 3.75, 17.337], [2.828, 7.73, 5.893], [3.059, 2.506, 7.722], [2.815, 0.906, 7.951], [7.609, 10.364, 11.506], [2.558, 3.442, 19.931], [0.267, 6.352, 17.591], [4.358, 0.901, 16.375], [9.364, 9.39, 15.608], [0.49, 5.579, 23.073], [2.191, 9.049, 12.652], [9.344, 2.388, 16.815], [2.153, 7.71, 18.008], [2.242, 8.243, 21.969], [7.489, 5.579, 23.073], [9.431, 6.579, 15.077], [3.944, 6.55, 17.718], [7.491, 6.832, 21.49], [5.761, 8.286, 19.849], [9.24, 8.242, 21.972], [4.184, 8.163, 15.134], [7.488, 4.108, 21.686], [5.737, 2.992, 21.976], [0.489, 9.358, 21.686], [9.238, 4.431, 23.501], [7.491, 0.327, 23.079], [7.488, 1.581, 21.498], [1.406, 0.221, 15.35], [0.49, 0.326, 23.08], [5.744, 9.68, 23.501], [2.24, 4.429, 23.503], [1.787, 2.744, 18.228], [9.453, 1.641, 15.018], [7.492, 9.36, 21.682], [5.956, 5.438, 19.245], [10.498, 5.94, 19.672], [3.77, 0.496, 13.935], [5.735, 1.624, 23.452], [2.121, 6.178, 19.449], [2.238, 6.872, 23.441], [3.822, 5.061, 19.369], [5.74, 6.874, 23.443], [3.988, 5.579, 23.072], [3.986, 10.117, 19.456], [3.986, 4.106, 21.683], [9.238, 9.678, 23.504], [9.241, 1.622, 23.452], [5.443, 7.575, 16.646], [3.402, 4.004, 17.666], [0.518, 10.313, 19.339], [2.237, 1.619, 23.454], [7.584, 1.008, 19.535], [5.737, 4.434, 23.497], [3.174, 9.918, 15.68], [5.73, 0.333, 18.803], [0.196, 1.383, 18.056], [2.238, 2.989, 21.978], [0.489, 6.831, 21.488], [3.99, 6.832, 21.488], [2.242, 9.677, 23.499], [0.407, 4.171, 18.787], [9.242, 6.872, 23.445], [1.905, 8.095, 16.012], [9.278, 7.682, 19.854], [0.489, 1.579, 21.496], [2.477, 0.86, 19.038], [0.379, 8.901, 17.976], [9.238, 2.991, 21.977], [7.312, 7.034, 19.418], [3.987, 1.58, 21.496], [5.742, 8.243, 21.969], [6.068, 2.844, 19.79], [3.992, 0.326, 23.079], [3.994, 9.359, 21.685], [7.595, 7.417, 17.433], [9.459, 7.772, 16.646], [0.49, 4.106, 21.686], [2.886, 7.25, 15.174], [8.58, 5.34, 19.528], [2.243, 8.849, 19.832], [2.838, 5.748, 15.143], [5.046, 1.931, 14.432], [2.71, 1.468, 11.364], [4.074, 4.889, 16.024], [9.144, 10.379, 19.875], [9.732, 4.686, 13.21], [0.365, 4.786, 17.33], [8.722, 2.539, 11.855], [6.293, 9.369, 16.269], [3.284, 10.488, 12.247], [4.96, 10.273, 11.72], [7.901, 1.043, 17.541], [0.596, 3.523, 16.525], [7.399, 3.954, 19.057], [10.263, 0.088, 14.624], [6.187, 0.53, 16.758], [8.715, 2.731, 19.73], [5.626, 5.841, 15.804], [4.268, 3.354, 15.117]]}, "structure_after_r2SCAN": {"cell_angstrom": [10.5, 10.5, 29.0], "elements": "O O O Si O Si O Si O O O Si Si O Si O Si O O Si O O O Si Si O O O Si Si O Si O Si O Si O Si O Si O O Si O Si O O O O Si O O O O O O O O O O Si O Si O Si O O O O O Si O O O O O Hf O Hf Hf Hf Hf O O O O Hf O O Hf O O Hf O O Hf O O Hf O O O Hf O O O O Hf O Hf Hf O O O Hf O Hf O Hf O Hf O O Hf O O O O O O O O O O Hf Hf O Hf O Hf O O Hf O Be O O O Ti O Ti O O Be O O Ti O O O Ti Ti Ti O O O", "tags": "0001011001011100000101101101110001101010100110110100101011000011010100011111211122112121222222122211211121212212221112121112222121121121221221121111111111111111111111", "positions_angstrom": [[5.747, 2.725, 7.84], [1.735, 3.892, 5.871], [0.318, 4.396, 8.018], [6.361, 2.994, 9.299], [6.294, 5.914, 7.7], [4.993, 3.979, 11.838], [1.93, 3.821, 9.967], [0.259, 4.372, 6.391], [9.318, 0.576, 5.61], [5.566, 2.799, 12.782], [5.131, 6.697, 5.604], [0.59, 8.783, 12.195], [0.765, 4.846, 9.498], [0.848, 3.005, 12.206], [8.843, 1.992, 6.27], [10.344, 5.91, 5.987], [7.461, 5.685, 8.802], [9.013, 8.357, 6.25], [1.593, 8.544, 7.974], [6.258, 9.504, 11.228], [6.5, 4.325, 5.649], [5.861, 9.114, 9.688], [10.208, 9.999, 12.796], [5.953, 2.95, 6.251], [1.647, 7.972, 9.508], [6.234, 8.088, 11.999], [3.918, 0.04, 8.836], [10.044, 4.61, 10.568], [9.47, 6.35, 13.441], [4.347, 8.988, 9.118], [9.634, 3.344, 5.78], [9.035, 6.769, 6.452], [1.346, 0.962, 8.642], [2.238, 3.096, 11.381], [6.425, 1.772, 15.23], [6.416, 5.857, 6.071], [0.619, 8.677, 10.555], [2.049, 9.017, 6.491], [7.09, 1.702, 9.903], [10.226, 0.905, 8.673], [7.207, 6.446, 10.192], [4.352, 7.884, 7.943], [3.193, 3.701, 6.599], [1.338, 6.375, 9.494], [6.779, 6.584, 11.753], [0.735, 9.336, 5.634], [3.15, 8.384, 10.079], [5.684, 5.431, 12.103], [9.304, 1.963, 7.839], [8.279, 1.288, 10.925], [8.743, 6.346, 8.024], [9.842, 10.011, 7.946], [0.105, 7.335, 12.776], [4.4, 3.028, 5.686], [8.05, 6.543, 12.714], [3.531, 5.275, 7.08], [5.216, 3.559, 10.279], [3.381, 4.013, 12.083], [7.236, 1.981, 5.935], [2.794, 10.474, 6.599], [9.833, 9.723, 6.346], [7.792, 6.409, 5.496], [9.914, 3.725, 11.96], [3.552, 9.295, 17.569], [3.943, 6.858, 6.707], [9.676, 0.928, 10.178], [7.516, 4.09, 9.119], [7.77, 3.89, 17.215], [2.828, 7.73, 5.893], [3.059, 2.506, 7.722], [2.815, 0.906, 7.951], [7.603, 10.396, 11.51], [2.39, 3.589, 19.792], [0.118, 6.493, 17.477], [4.173, 1.097, 16.314], [9.248, 9.543, 15.515], [0.324, 5.714, 22.939], [2.137, 9.168, 12.643], [9.18, 2.531, 16.699], [1.994, 7.877, 17.885], [2.076, 8.378, 21.834], [7.323, 5.715, 22.939], [9.359, 6.706, 15.014], [3.776, 6.709, 17.576], [7.325, 6.967, 21.355], [5.602, 8.435, 19.719], [9.074, 8.378, 21.837], [3.999, 8.343, 15.014], [7.322, 4.243, 21.551], [5.571, 3.127, 21.841], [0.323, 9.493, 21.551], [9.072, 4.567, 23.366], [7.325, 0.462, 22.945], [7.322, 1.716, 21.363], [1.262, 0.432, 15.283], [0.324, 0.462, 22.945], [5.578, 9.815, 23.366], [2.074, 4.565, 23.368], [1.64, 2.882, 18.085], [9.296, 1.782, 14.906], [7.326, 9.496, 21.548], [5.777, 5.59, 19.103], [10.338, 6.072, 19.538], [3.666, 0.667, 13.861], [5.569, 1.759, 23.317], [1.965, 6.339, 19.326], [2.072, 7.007, 23.306], [3.652, 5.212, 19.229], [5.574, 7.01, 23.308], [3.822, 5.714, 22.937], [3.824, 10.264, 19.348], [3.82, 4.241, 21.548], [9.072, 9.814, 23.369], [9.075, 1.757, 23.317], [5.265, 7.76, 16.512], [3.23, 4.169, 17.524], [0.359, 10.472, 19.228], [2.071, 1.755, 23.319], [7.433, 1.139, 19.416], [5.571, 4.569, 23.363], [3.022, 10.106, 15.575], [5.566, 0.489, 18.714], [0.023, 1.538, 17.956], [2.072, 3.124, 21.844], [0.323, 6.966, 21.353], [3.824, 6.967, 21.353], [2.076, 9.812, 23.364], [0.243, 4.311, 18.662], [9.076, 7.008, 23.311], [1.725, 8.289, 15.899], [9.102, 7.821, 19.717], [0.323, 1.714, 21.362], [2.324, 1.006, 18.903], [0.214, 9.051, 17.88], [9.072, 3.127, 21.842], [7.142, 7.173, 19.275], [3.821, 1.716, 21.361], [5.576, 8.378, 21.834], [5.906, 2.986, 19.669], [3.826, 0.462, 22.944], [3.828, 9.494, 21.55], [7.418, 7.595, 17.3], [9.315, 7.93, 16.553], [0.324, 4.242, 21.551], [2.691, 7.454, 15.034], [8.408, 5.484, 19.398], [2.09, 9.004, 19.714], [2.636, 5.95, 15.02], [4.909, 2.125, 14.372], [2.73, 1.545, 11.272], [3.877, 5.095, 15.892], [8.997, 10.526, 19.782], [9.761, 4.766, 13.189], [0.215, 4.928, 17.218], [8.724, 2.581, 11.856], [6.101, 9.573, 16.12], [3.262, 10.575, 12.189], [4.956, 10.316, 11.726], [7.754, 1.18, 17.438], [0.436, 3.662, 16.408], [7.232, 4.098, 18.926], [10.134, 0.241, 14.52], [6.001, 0.709, 16.684], [8.549, 2.875, 19.606], [5.44, 6.028, 15.668], [4.079, 3.558, 14.968]]}, "run_times": ["melt and quench of 2 cells with the learned potential PET-MAD, 64 runs (166 atoms): 2,324 to 5,666 s each on 4 vCPUs (AMD EPYC, Intel Xeon).", "r²SCAN relaxation, 128 runs (166 atoms): 115 to 806 s each on 16 vCPUs (AMD EPYC, Intel Xeon).", "HSE06 single point, 4 runs (166 atoms): 637 to 804 s each on 16 vCPUs (AMD EPYC, Intel Xeon)."]}